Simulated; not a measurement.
{"series": "Responses to fields and strains: ZrO2 with n Sc on cation sites and n H on anion sites, in a cell of 32 formula units, stress-free", "what_changes": "the number n", "about": "These values are gathered from the members' own records, and the series may have further members that aren't given here. A pair of members is compared in the methods that have both. The methods disagree on it if two put it in opposite orders, each by more than any stated margin, and it's otherwise too close to tell if one is within that margin. Signs are counted likewise. A percentage is null where the mean size is within the margin. Agreement between methods doesn't show that they're right.", "quantities": [{"quantity": "the polar phase's mean static permittivity", "methods_and_checks": ["DFT, for one domain at 0 K, from structures that the learned potential PET-MAD proposed. Each functional has its own relaxations. Against measurements, the static permittivity of stress-free cells in r²SCAN+rVV10 had errors of −31 to +145% (8 values) in HfO2 and its alloys and −11 to +27% (6 values) in ZrO2 and its alloys."], "members": [{"member": "n = 0 (Zr32O64)", "r²SCAN+rVV10": 25.0, "r²SCAN": 25.8, "PBEsol": 26.4, "LDA": 24.5, "HSE06": 24.8}, {"member": "n = 1 (Zr31ScO63H)", "r²SCAN+rVV10": 24.7, "r²SCAN": 25.5, "PBEsol": 26.0, "LDA": 24.2, "HSE06": 24.4}, {"member": "n = 2 (Zr30Sc2O62H2)", "r²SCAN+rVV10": 24.4, "r²SCAN": 25.1, "PBEsol": 25.7, "LDA": 24.0, "HSE06": 24.1}], "agreement": {"margin": 0.2, "all methods": {"on_each_member's_sign": {"agree": 3, "disagree": 0}, "on_each_pair's_order": {"agree": 2, "disagree": 0, "too_close_to_tell": 1}}, "r²SCAN against r²SCAN+rVV10": {"on_each_member's_sign": {"agree": 3, "disagree": 0}, "on_each_pair's_order": {"agree": 3, "disagree": 0}, "mean_difference": 0.767, "mean_absolute_difference_as_percent_of_the_mean_size": 3.1, "mean_absolute_difference_in_changes_between_members_as_percent_of_their_mean_size": 16.7}, "PBEsol against r²SCAN+rVV10": {"on_each_member's_sign": {"agree": 3, "disagree": 0}, "on_each_pair's_order": {"agree": 3, "disagree": 0}, "mean_difference": 1.33, "mean_absolute_difference_as_percent_of_the_mean_size": 5.4, "mean_absolute_difference_in_changes_between_members_as_percent_of_their_mean_size": 16.7}, "LDA against r²SCAN+rVV10": {"on_each_member's_sign": {"agree": 3, "disagree": 0}, "on_each_pair's_order": {"agree": 2, "disagree": 0, "too_close_to_tell": 1}, "mean_difference": -0.467, "mean_absolute_difference_as_percent_of_the_mean_size": 1.9, "mean_absolute_difference_in_changes_between_members_as_percent_of_their_mean_size": 16.7}, "HSE06 against r²SCAN+rVV10": {"on_each_member's_sign": {"agree": 3, "disagree": 0}, "on_each_pair's_order": {"agree": 3, "disagree": 0}, "mean_difference": -0.267, "mean_absolute_difference_as_percent_of_the_mean_size": 1.1, "mean_absolute_difference_in_changes_between_members_as_percent_of_their_mean_size": 16.7}}}, {"quantity": "the polar phase's e33, in C/m²", "methods_and_checks": ["DFT, for one domain at 0 K, from structures that the learned potential PET-MAD proposed. Each functional has its own relaxations. Signs are for an axis along the polarisation, as counted from the fluorite structure. This quantity wasn't checked against measurements in HfO2 or ZrO2."], "members": [{"member": "n = 0 (Zr32O64)", "r²SCAN+rVV10": -1.66, "r²SCAN": -1.48, "PBEsol": -1.56, "LDA": -1.78, "HSE06": -1.41}, {"member": "n = 1 (Zr31ScO63H)", "r²SCAN+rVV10": -1.56, "r²SCAN": -1.38, "PBEsol": -1.47, "LDA": -1.69, "HSE06": -1.31}, {"member": "n = 2 (Zr30Sc2O62H2)", "r²SCAN+rVV10": -1.46, "r²SCAN": -1.29, "PBEsol": -1.39, "LDA": -1.61, "HSE06": -1.22}], "agreement": {"margin": 0.015, "all methods": {"on_each_member's_sign": {"agree": 3, "disagree": 0}, "on_each_pair's_order": {"agree": 3, "disagree": 0}}, "r²SCAN against r²SCAN+rVV10": {"on_each_member's_sign": {"agree": 3, "disagree": 0}, "on_each_pair's_order": {"agree": 3, "disagree": 0}, "mean_difference": 0.177, "mean_absolute_difference_as_percent_of_the_mean_size": 11.3, "mean_absolute_difference_in_changes_between_members_as_percent_of_their_mean_size": 5.0}, "PBEsol against r²SCAN+rVV10": {"on_each_member's_sign": {"agree": 3, "disagree": 0}, "on_each_pair's_order": {"agree": 3, "disagree": 0}, "mean_difference": 0.0867, "mean_absolute_difference_as_percent_of_the_mean_size": 5.6, "mean_absolute_difference_in_changes_between_members_as_percent_of_their_mean_size": 15.0}, "LDA against r²SCAN+rVV10": {"on_each_member's_sign": {"agree": 3, "disagree": 0}, "on_each_pair's_order": {"agree": 3, "disagree": 0}, "mean_difference": -0.133, "mean_absolute_difference_as_percent_of_the_mean_size": 8.5, "mean_absolute_difference_in_changes_between_members_as_percent_of_their_mean_size": 15.0}, "HSE06 against r²SCAN+rVV10": {"on_each_member's_sign": {"agree": 3, "disagree": 0}, "on_each_pair's_order": {"agree": 3, "disagree": 0}, "mean_difference": 0.247, "mean_absolute_difference_as_percent_of_the_mean_size": 15.8, "mean_absolute_difference_in_changes_between_members_as_percent_of_their_mean_size": 5.0}}}, {"quantity": "the polar phase's d33 with its plane clamped, in pm/V", "methods_and_checks": ["DFT, for one domain at 0 K, from structures that the learned potential PET-MAD proposed. Each functional has its own relaxations. Signs are for an axis along the polarisation, as counted from the fluorite structure. This quantity wasn't checked against measurements in HfO2 or ZrO2."], "members": [{"member": "n = 0 (Zr32O64)", "r²SCAN+rVV10": -4.43, "r²SCAN": -3.9, "PBEsol": -4.29, "LDA": -4.76, "HSE06": -3.56}, {"member": "n = 1 (Zr31ScO63H)", "r²SCAN+rVV10": -4.17, "r²SCAN": -3.65, "PBEsol": -4.06, "LDA": -4.53, "HSE06": -3.32}, {"member": "n = 2 (Zr30Sc2O62H2)", "r²SCAN+rVV10": -3.92, "r²SCAN": -3.42, "PBEsol": -3.85, "LDA": -4.32, "HSE06": -3.13}], "agreement": {"margin": 0.05, "all methods": {"on_each_member's_sign": {"agree": 3, "disagree": 0}, "on_each_pair's_order": {"agree": 3, "disagree": 0}}, "r²SCAN against r²SCAN+rVV10": {"on_each_member's_sign": {"agree": 3, "disagree": 0}, "on_each_pair's_order": {"agree": 3, "disagree": 0}, "mean_difference": 0.517, "mean_absolute_difference_as_percent_of_the_mean_size": 12.4, "mean_absolute_difference_in_changes_between_members_as_percent_of_their_mean_size": 5.9}, "PBEsol against r²SCAN+rVV10": {"on_each_member's_sign": {"agree": 3, "disagree": 0}, "on_each_pair's_order": {"agree": 3, "disagree": 0}, "mean_difference": 0.107, "mean_absolute_difference_as_percent_of_the_mean_size": 2.6, "mean_absolute_difference_in_changes_between_members_as_percent_of_their_mean_size": 13.7}, "LDA against r²SCAN+rVV10": {"on_each_member's_sign": {"agree": 3, "disagree": 0}, "on_each_pair's_order": {"agree": 3, "disagree": 0}, "mean_difference": -0.363, "mean_absolute_difference_as_percent_of_the_mean_size": 8.7, "mean_absolute_difference_in_changes_between_members_as_percent_of_their_mean_size": 13.7}, "HSE06 against r²SCAN+rVV10": {"on_each_member's_sign": {"agree": 3, "disagree": 0}, "on_each_pair's_order": {"agree": 3, "disagree": 0}, "mean_difference": 0.837, "mean_absolute_difference_as_percent_of_the_mean_size": 20.0, "mean_absolute_difference_in_changes_between_members_as_percent_of_their_mean_size": 15.7}}}, {"quantity": "the tetragonal phase's mean static permittivity", "methods_and_checks": ["DFT, for one domain at 0 K, from structures that the learned potential PET-MAD proposed. Each functional has its own relaxations. Against measurements, the static permittivity of stress-free cells in r²SCAN+rVV10 had errors of −31 to +145% (8 values) in HfO2 and its alloys and −11 to +27% (6 values) in ZrO2 and its alloys."], "members": [{"member": "n = 0 (Zr32O64)", "r²SCAN+rVV10": 48.7, "r²SCAN": 56.8, "PBEsol": 51.5, "LDA": 40.2, "HSE06": 52.3}, {"member": "n = 1 (Zr31ScO63H)", "r²SCAN+rVV10": 47.2, "r²SCAN": 54.9, "PBEsol": 50.0, "LDA": 39.3, "HSE06": 50.9}, {"member": "n = 2 (Zr30Sc2O62H2)", "r²SCAN+rVV10": 45.1, "r²SCAN": 51.3, "PBEsol": 48.1, "LDA": 38.4, "HSE06": 47.9}], "agreement": {"margin": 0.4, "all methods": {"on_each_member's_sign": {"agree": 3, "disagree": 0}, "on_each_pair's_order": {"agree": 3, "disagree": 0}}, "r²SCAN against r²SCAN+rVV10": {"on_each_member's_sign": {"agree": 3, "disagree": 0}, "on_each_pair's_order": {"agree": 3, "disagree": 0}, "mean_difference": 7.33, "mean_absolute_difference_as_percent_of_the_mean_size": 15.6, "mean_absolute_difference_in_changes_between_members_as_percent_of_their_mean_size": 52.8}, "PBEsol against r²SCAN+rVV10": {"on_each_member's_sign": {"agree": 3, "disagree": 0}, "on_each_pair's_order": {"agree": 3, "disagree": 0}, "mean_difference": 2.87, "mean_absolute_difference_as_percent_of_the_mean_size": 6.1, "mean_absolute_difference_in_changes_between_members_as_percent_of_their_mean_size": 5.6}, "LDA against r²SCAN+rVV10": {"on_each_member's_sign": {"agree": 3, "disagree": 0}, "on_each_pair's_order": {"agree": 3, "disagree": 0}, "mean_difference": -7.7, "mean_absolute_difference_as_percent_of_the_mean_size": 16.4, "mean_absolute_difference_in_changes_between_members_as_percent_of_their_mean_size": 50.0}, "HSE06 against r²SCAN+rVV10": {"on_each_member's_sign": {"agree": 3, "disagree": 0}, "on_each_pair's_order": {"agree": 3, "disagree": 0}, "mean_difference": 3.37, "mean_absolute_difference_as_percent_of_the_mean_size": 7.2, "mean_absolute_difference_in_changes_between_members_as_percent_of_their_mean_size": 25.0}}}, {"quantity": "the monoclinic phase's mean static permittivity", "methods_and_checks": ["DFT, for one domain at 0 K, from structures that the learned potential PET-MAD proposed. Each functional has its own relaxations. Against measurements, the static permittivity of stress-free cells in r²SCAN+rVV10 had errors of −31 to +145% (8 values) in HfO2 and its alloys and −11 to +27% (6 values) in ZrO2 and its alloys."], "members": [{"member": "n = 0 (Zr32O64)", "r²SCAN+rVV10": 19.8, "r²SCAN": 20.1, "PBEsol": 20.6, "LDA": 19.5, "HSE06": 19.2}, {"member": "n = 1 (Zr31ScO63H)", "r²SCAN+rVV10": 19.4, "r²SCAN": 19.8, "PBEsol": 20.3, "LDA": 19.2, "HSE06": 19.0}, {"member": "n = 2 (Zr30Sc2O62H2)", "r²SCAN+rVV10": 19.1, "r²SCAN": 19.5, "PBEsol": 19.9, "LDA": 18.8, "HSE06": 18.7}], "agreement": {"margin": 0.2, "all methods": {"on_each_member's_sign": {"agree": 3, "disagree": 0}, "on_each_pair's_order": {"agree": 2, "disagree": 0, "too_close_to_tell": 1}}, "r²SCAN against r²SCAN+rVV10": {"on_each_member's_sign": {"agree": 3, "disagree": 0}, "on_each_pair's_order": {"agree": 3, "disagree": 0}, "mean_difference": 0.367, "mean_absolute_difference_as_percent_of_the_mean_size": 1.9, "mean_absolute_difference_in_changes_between_members_as_percent_of_their_mean_size": 14.3}, "PBEsol against r²SCAN+rVV10": {"on_each_member's_sign": {"agree": 3, "disagree": 0}, "on_each_pair's_order": {"agree": 3, "disagree": 0}, "mean_difference": 0.833, "mean_absolute_difference_as_percent_of_the_mean_size": 4.3, "mean_absolute_difference_in_changes_between_members_as_percent_of_their_mean_size": 14.3}, "LDA against r²SCAN+rVV10": {"on_each_member's_sign": {"agree": 3, "disagree": 0}, "on_each_pair's_order": {"agree": 3, "disagree": 0}, "mean_difference": -0.267, "mean_absolute_difference_as_percent_of_the_mean_size": 1.4, "mean_absolute_difference_in_changes_between_members_as_percent_of_their_mean_size": 14.3}, "HSE06 against r²SCAN+rVV10": {"on_each_member's_sign": {"agree": 3, "disagree": 0}, "on_each_pair's_order": {"agree": 2, "disagree": 0, "too_close_to_tell": 1}, "mean_difference": -0.467, "mean_absolute_difference_as_percent_of_the_mean_size": 2.4, "mean_absolute_difference_in_changes_between_members_as_percent_of_their_mean_size": 28.6}}}]}